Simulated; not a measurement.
{"formula": "AgZn6Al", "space_group": "P4/mmm", "property": "orbital make-up of the electronic states", "method": {"name": "r²SCAN, with Löwdin's projections of the states", "program": "our DFT code", "known_error": "In our tests on 61 crystals, our DFT code and VASP agreed within 0.05 eV on a centre and 1 point on a share nine times in ten, but another choice of orbitals often changes a share by 10 to 60% of itself, and typically moves a centre by 0.1 eV, or by 0.3 for an early metal's d and 0.7 for a metal's p."}, "notes": ["Our DFT code projects the states on free atoms' orbitals, made orthogonal by Löwdin's method, and our own script averages over energy, so counts and shares are approximate.", "A shell's centre is the mean energy of the middle 80% of its filled states, over all its element's atoms, and its marks are the means around their 10% and 90% points. Its count includes its share of the bonds, so a formally empty shell has one too.", "In our tests against measurement (in arXiv:1505.05245 and arXiv:2007.11150), r²SCAN put the d states of Zn and Cd 1.6 to 3.2 eV too high.", "Energies are from the Fermi level, and states are counted down to −12 eV, or −17 for Zn 3d and Al 3p. A shell may have gaps between its marks, so its centre is a mean and needn't be a level. Weight in a distant band can pull a mark far out, and the centre too.", "Densities of states are of both spins, and are converged to about 5%, except beside narrow peaks and in dips. Those at the Fermi level are averaged over about 0.1 eV, so beside a steep edge they take in its tail."], "caution": "Some of these results are doubtful; see the notes after them.", "values": {"filled_shells": {"Ag 4d": {"electrons_per_atom": 9.8, "centre_eV": -5.68, "lower_mark_eV": -7.2, "upper_mark_eV": -4.6}, "Zn 3d": {"electrons_per_atom": 10.0, "centre_eV": -7.91, "lower_mark_eV": -8.5, "upper_mark_eV": -7.3}, "Al 3p": {"electrons_per_atom": 3.3, "centre_eV": -4.38, "lower_mark_eV": -8.6, "upper_mark_eV": -1.0}}, "states_at_the_fermi_level_per_eV_per_atom": 0.3, "mean_states_per_eV_per_atom_in_ranges_from_the_fermi_level": {"−1.5 to 0 eV": 0.29, "−0.3 to 0 eV": 0.28, "0 to 0.3 eV": 0.25, "0 to 1.5 eV": 0.27}, "shares_at_the_fermi_level_percent": {"Al 3p": 16, "Zn 3d": 3, "Ag 4d": 2, "the rest": 79}, "states_at_the_fermi_level_per_eV_per_atom_of_its_element": {"Ag 4d": 0.046, "Zn 3d": 0.01, "Al 3p": 0.39}}, "structure": {"cell": {"a": 5.538, "c": 3.867}, "sites": [["Ag", "1a", 0, 0, 0], ["Zn", "2f", 0, 0.5, 0], ["Zn", "4k", 0.2531, 0.2531, 0.5], ["Al", "1c", 0.5, 0.5, 0]], "relaxed_in": "r²SCAN", "starting_structure": "a calculated one from the Alexandria database"}, "ground_state": {"method": "r²SCAN", "program": "our DFT code", "energy_above_hull_meV_per_atom": 45, "magnetic_order": "none"}, "notes_on_the_results": {"notes": ["Within 1.5 eV of the Fermi level the density of states, per eV and atom and averaged over about 0.1 eV, is highest (0.34) at −0.85 eV. Within 1.5 eV of the Fermi level it is lowest (0.23) at +0.40 eV.", "The rest of the states lies in shells that aren't named, such as most elements' outer s, or in no orbital, as between the atoms. At the Fermi level it is so large that the named shells are a poor description. Most metals' empty p shells aren't projected on, so their neighbours' counts and shares take in part of that weight."]}, "run_times": {"this_property": ["Our DFT code, r²SCAN single point with density of states (8 atoms, 441 k-points, 2,448-point k-mesh for the density of states): 12 s on 16 vCPUs (AMD EPYC)."]}}